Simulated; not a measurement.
{"formula": "NaPH2Se2", "space_group": "C2/m", "property": "refractive index and optical absorption", "method": {"name": "r²SCAN+rVV10 by independent particles, moved to HSE06's gap, without excitons, local fields, phonons or spin–orbit coupling", "program": "dft", "known_error": "In our tests on 54 crystals with direct gaps over 1.2 eV, it missed the refractive index measured below the gap by 3% on average, while Abbe numbers were about a quarter too high, and absorption near the edge was often only half the measured."}, "notes": ["Local fields would lower the index and the absorption most for light polarised perpendicular to its layers. In our tests on four layered semiconductors, that index less the one within the layers was 0.2 to 0.6 too high, so a large birefringence may be half the real one, and a small one many times too small or of the wrong sign.", "The onsets share the error of HSE06's gap. In our tests on 150 semiconductors to which it gave 1 to 4 eV, HSE06 missed the measured gap by 0.3 eV on average, and was up to about 1 eV too narrow in ionic ones.", "Coordinates of k are in the reciprocal axes of the conventional cell.", "The remaining notes are on the crystal's structure and ground state.", "The gap in r²SCAN+rVV10 is typically 20 to 30% too narrow, by our tests."], "values": {"refractive_index_at_long_wavelengths": 2.08, "electronic_permittivity": 4.34, "refractive_index_at_589_nm": 2.17, "refractive_index_at_589_nm_by_polarisation": {"along b": 1.94, "at 35° from a": 2.1, "at 20° from c": 2.45}, "birefringence_at_long_wavelengths": 0.432, "birefringence_at_589_nm": 0.509, "abbe_number": 15, "onset_of_direct_absorption_at_1_per_μm_eV": 3.43, "onset_above_band_gap_eV": 0.35, "onset_of_direct_absorption_at_10_per_μm_eV": 4.0, "direct_absorption_at_589_nm_per_μm": 0, "efficiency_of_an_ideal_solar_cell_0.5_μm_thick_by_direct_absorption_percent": 1.9}, "structure": {"cell": {"a": 9.831, "b": 7.527, "c": 6.675, "beta": 105.79}, "sites": [["Na", "4g", 0, 0.2231, 0], ["P", "4i", 0.313, 0, 0.2596], ["H", "8j", 0.0997, 0.3545, 0.6517], ["Se", "4i", 0.1272, 0, 0.3711], ["Se", "4i", 0.276, 0, 0.9232]], "relaxed_in": "r²SCAN+rVV10", "starting_structure": "a calculated one, made by putting other elements into a structure from the Materials Project or the Crystallography Open Database and relaxing it with the learned potential PET-OMat"}, "ground_state": {"method": "r²SCAN+rVV10", "program": "dft", "energy_above_hull_meV_per_atom": 6, "magnetic_order": "none"}, "notes_on_the_results": {"notes": ["Every transition is moved up by 0.63 eV, which makes the least direct gap 3.12 eV, as in HSE06. The band gap in HSE06 is 3.07 eV, and without phonons nothing is absorbed between the two.", "The transition across r²SCAN+rVV10's least direct gap, at a point near k = (1.12, 0, −0.34), is weak: its Kane energy 2|p|²/m is 0.18 eV, as a mean over polarisations. The first transition at that point whose mean Kane energy is 1 eV or more lies 1.81 eV higher.", "Direct absorption that is under 1 per μm, but can still matter in a thick piece, begins at the least direct gap of 3.12 eV.", "Some polarisation reaches 1 per μm at 3.16 eV, and at 3.81 eV all of them do, a spread of 0.65 eV. The first polarisation lies along b and the last nearly perpendicular to the bc plane, 90° apart. In between, the strongest absorption falls back to 1.3 per μm, at 3.41 eV.", "Up to 10 eV, the mean ε₂, smoothed by 0.1 eV, has peaks of 5.3 at 5.1 eV and 5.6 at 7.3 eV.", "Sunlight (AM1.5G) offers 1.5 mA/cm² above the band gap of 3.07 eV, of which a film 500 nm thick on a mirror, with no reflection at its front, absorbs 0.8. With only the radiative loss of a perfect absorber with that gap, a film's efficiency would be 1.9%."]}, "run_times": {"this_property": ["HSE06 single point with band energies (12 atoms, 45 k-points, bands at 7 k-points): 17 s on 16 vCPUs (Intel Xeon).", "r²SCAN+rVV10 single point with independent-particle optics (12 atoms, 84 k-points, 95 bands, k·p interpolation between the k-points): 37 s on 4 vCPUs (Intel Xeon).", "r²SCAN+rVV10 single point with independent-particle optics (12 atoms, 84 k-points, 1 k-point for the optics, 20 empty bands): 31 s on 4 vCPUs (Intel Xeon).", "Together these used 9.1 vCPU-minutes."]}}